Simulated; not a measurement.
{"formula": "Ca2YZn4Ge4", "space_group": "Immm", "property": "electric field gradients and quadrupole couplings", "method": {"name": "r²SCAN", "program": "dft", "known_error": "In our tests on 74 crystals, 83 quadrupole couplings of various elements lay typically 10% from the measured ones, and within 25% four times in five, though small ones can be far off."}, "notes": ["The gradients are for atoms at rest. Vzz is the tensor's principal value of largest size. A coupling is the size of eQVzz/h, for the isotope's tabulated quadrupole moment Q (Stone, IAEA, INDC(NDS)-0833, 2021). A site's number counts its element's sites in the structure's order."], "caution": "Some of these results are doubtful; see the notes after them.", "structure": {"cell": {"a": 4.153, "b": 4.18, "c": 25.228}, "sites": [["Ca", "4i", 0, 0, 0.3545], ["Y", "2b", 0, 0.5, 0.5], ["Zn", "4i", 0, 0, 0.0946], ["Zn", "4j", 0.5, 0, 0.2504], ["Ge", "4i", 0, 0, 0.1908], ["Ge", "4j", 0.5, 0, 0.452]], "relaxed_in": "r²SCAN", "starting_structure": "a calculated one from the Open Quantum Materials Database"}, "values": {"sites": {"Ca": {"Vzz_1e21_V_per_m2": -0.69, "asymmetry": 0.92, "isotope": "43Ca", "quadrupole_coupling_size_MHz": 0.677, "highest_NQR_line_MHz": 0.132}, "Y": {"Vzz_1e21_V_per_m2": -2.22, "asymmetry": 0.67}, "Zn1": {"Vzz_1e21_V_per_m2": 2.56, "asymmetry": 0.44, "Vzz_axis": "along a", "isotope": "67Zn", "quadrupole_coupling_size_MHz": 7.54, "highest_NQR_line_MHz": 2.19}, "Zn2": {"Vzz_1e21_V_per_m2": -2.52, "asymmetry": 0.04, "Vzz_axis": "along c", "isotope": "67Zn", "quadrupole_coupling_size_MHz": 7.42, "highest_NQR_line_MHz": 2.23}, "Ge1": {"Vzz_1e21_V_per_m2": 0.79, "asymmetry": 0.57, "isotope": "73Ge", "quadrupole_coupling_size_MHz": 3.75, "highest_NQR_line_MHz": 0.608}, "Ge2": {"Vzz_1e21_V_per_m2": 5.5, "asymmetry": 0.1, "isotope": "73Ge", "quadrupole_coupling_size_MHz": 26.1, "highest_NQR_line_MHz": 4.34}}}, "ground_state": {"method": "r²SCAN", "program": "dft", "energy_above_hull_meV_per_atom": 22, "magnetic_order": "none"}, "notes_on_the_results": {"notes": ["At Ca, Y, Ge1 and Ge2, a coarser mesh of k-points may change the gradient by up to a quarter, or by 0.04 × 10²¹ V/m² where it is small.", "Where the asymmetry is near 1, Vzz's sign and axis say little."]}, "run_times": {"this_property": ["r²SCAN single point with electric field gradients (11 atoms, 945 k-points): 23 s on 16 vCPUs (AMD EPYC).", "r²SCAN single point with electric field gradients (11 atoms, 400 k-points): 24 s on 4 vCPUs (AMD EPYC).", "Together these used 7.7 vCPU-minutes."]}}